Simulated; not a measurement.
{"formula": "Li2CdSnSe4", "space_group": "Pna2_1", "property": "electric field gradients and quadrupole couplings", "method": {"name": "r²SCAN+rVV10", "program": "dft", "known_error": "In our tests on 74 crystals, 83 quadrupole couplings of various elements lay typically 10% from the measured ones, and within 25% four times in five, though small ones can be far off."}, "notes": ["The gradients are for atoms at rest. Vzz is the tensor's principal value of largest size. A coupling is the size of eQVzz/h, for the isotope's tabulated quadrupole moment Q (Stone, IAEA, INDC(NDS)-0833, 2021). A site's number counts its element's sites in the structure's order.", "Spin–orbit coupling is left out, which can move the gradients at and beside Sn. In our tests it moved some heavy elements' by next to nothing, and Bi's in Bi₂Se₃ by over half.", "The remaining notes are on the crystal's structure and ground state.", "The gap in r²SCAN+rVV10 is typically 20 to 30% too narrow, by our tests.", "With spin–orbit coupling a gap in r²SCAN+rVV10 is usually too narrow, so it needn't be nearer the real one than the gap without."], "caution": "Some of these results are doubtful; see the notes after them.", "structure": {"cell": {"a": 14.489, "b": 8.407, "c": 6.822}, "sites": [["Li", "4a", 0.0783, 0.2494, -0.0064], ["Li", "4a", 0.1643, 0.0037, 0.5], ["Cd", "4a", 0.1637, 0.4958, 0.5013], ["Sn", "4a", 0.0854, 0.7488, 1.0005], ["Se", "4a", 0.0776, 0.2414, 0.3676], ["Se", "4a", 0.086, 0.7586, 0.372], ["Se", "4a", 0.1636, 0.9978, 0.8719], ["Se", "4a", 0.1684, 0.4988, 0.8904]], "relaxed_in": "r²SCAN+rVV10", "starting_structure": "a measured one from the Crystallography Open Database"}, "values": {"sites": {"Li1": {"Vzz_1e21_V_per_m2": 0.031, "asymmetry": 0.3, "Vzz_axis": "at 63° to its shortest bond (to Se)", "isotope": "7Li", "quadrupole_coupling_size_MHz": 0.03, "highest_NQR_line_MHz": 0.015}, "Li2": {"Vzz_1e21_V_per_m2": -0.022, "asymmetry": 0.69, "Vzz_axis": "at 78° to its shortest bond (to Se)", "isotope": "7Li", "quadrupole_coupling_size_MHz": 0.021, "highest_NQR_line_MHz": 0.011}, "Cd": {"Vzz_1e21_V_per_m2": -1.38, "asymmetry": 0.6}, "Sn": {"Vzz_1e21_V_per_m2": 0.96, "asymmetry": 0.86}, "Se1": {"Vzz_1e21_V_per_m2": 29.7, "asymmetry": 0.62}, "Se2": {"Vzz_1e21_V_per_m2": 30.3, "asymmetry": 0.58}, "Se3": {"Vzz_1e21_V_per_m2": 29.5, "asymmetry": 0.64}, "Se4": {"Vzz_1e21_V_per_m2": 29.9, "asymmetry": 0.61}}}, "ground_state": {"method": "r²SCAN+rVV10", "program": "dft", "energy_above_hull_meV_per_atom": 0, "magnetic_order": "none"}, "notes_on_the_results": {"notes": ["Where the asymmetry is near 1, Vzz's sign and axis say little.", "The remaining notes are on the crystal's structure and ground state.", "The ground state's band edges weren't searched for again with spin–orbit coupling, so its gap with that may be too wide."]}, "run_times": {"this_property": ["r²SCAN+rVV10 single point with electric field gradients (32 atoms, 48 k-points): 60 s on 16 vCPUs (Intel Xeon)."]}}